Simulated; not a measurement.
{"formula": "Pd5SnSb", "space_group": "P4/mmm", "property": "Bader charges", "method": {"name": "r²SCAN, with Bader's analysis of the density", "program": "our DFT code", "known_error": "In our tests on over 100 crystals, our DFT code's and VASP's mean charges of an element differed by 0.01 e in the median, and by about 0.3 e at most, in perchlorates, where our DFT code's match a calculation with all the electrons."}, "notes": ["A Bader charge is not an oxidation state: in a salt it's usually smaller, and in an alloy it also counts how the atoms share the space.", "Our own script averages the atoms' charges, and gives any maximum of the density on a bond between two like atoms of a non-metal or metalloid to those atoms.", "Electrons between the atoms, as in an electride, count as an atom's unless the density has a maximum there.", "The values leave out spin–orbit coupling."], "structure": {"cell": {"a": 4.051, "c": 7.4}, "sites": [["Pd", "1a", 0, 0, 0], ["Pd", "4i", 0, 0.5, 0.2671], ["Sn", "1c", 0.5, 0.5, 0], ["Sb", "1b", 0, 0, 0.5]], "relaxed_in": "r²SCAN", "starting_structure": "a calculated one from the Alexandria database"}, "values": {"mean_charges_e": {"Pd": -0.28, "Sn": 0.82, "Sb": 0.58}, "mean_basin_volumes_Å3": {"Pd": 17.4, "Sn": 15.9, "Sb": 18.7}}, "ground_state": {"method": "r²SCAN", "program": "our DFT code", "energy_above_hull_meV_per_atom": 10, "magnetic_order": "none"}, "run_times": {"this_property": ["Our DFT code, r²SCAN single point with Bader charges (7 atoms, 720 k-points): 18 s on 4 vCPUs (AMD EPYC)."]}}